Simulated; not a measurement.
{"material": "amorphous Ta₄₀Al₃₁Hf₂₉ oxide", "nominal_atomic_percent": {"Al": 10.18, "Hf": 9.52, "O": 67.16, "Ta": 13.14}, "how_its_cells_were_made": "The learned potential PET-MAD-S 1.6 cooled 6 melts of about 103 atoms (starting temperature 4200 to 4500 K) at 93 to 99 K/ps, with its pressure corrected to DFT's, to 45% of their starting temperature, and then to 300 K in a few ps. VASP, in r²SCAN+rVV10 without spin, then relaxed each glass's atoms and volume at 0 K. Springs kept the hot anions from pairing. So fast a quench leaves more disorder than a real glass has, and the composition may really crystallise or unmix.", "cell": "Number 2 of 6. One cell's values scatter about the glass's.", "atoms_in_the_cell": {"Al": 10, "Hf": 9, "O": 68, "Ta": 14}, "structure": {"method": "A learned potential's quench, last relaxed in r²SCAN+rVV10 by our DFT code.", "cubic_cell_side_angstrom": 10.751, "positions_angstrom": {"Al": [[5.8, 6.68, 6.61], [7.1, 1.1, 8.98], [2.1, 8.6, 2.48], [6.17, 6.93, 10.01], [4.54, 2.03, 9.8], [9.26, 2.25, 4.62], [3.76, 0.18, 3.36], [9.51, 3.11, 9.68], [10.46, 7.93, 4.15], [3.58, 3.19, 2.05]], "Hf": [[6.46, 3.39, 1.07], [2.05, 5.74, 2.78], [9.71, 6.56, 9.66], [2.49, 8.23, 10.04], [8.3, 10.33, 6.66], [3.82, 5.26, 10.16], [5.14, 8.98, 1.48], [1.99, 0.44, 0.82], [5.78, 2.06, 5.97]], "O": [[10.29, 5.86, 7.76], [5.92, 5.04, 10.56], [0.34, 2.68, 9.04], [6.42, 2.77, 9.63], [6.2, 6.24, 4.87], [1.92, 4.12, 7.18], [4.4, 7.19, 10.69], [10.23, 4.79, 10.55], [3.98, 6.26, 3.12], [9.44, 8.32, 2.8], [5.2, 0.12, 2.14], [8.6, 3.24, 0.54], [7.18, 10.05, 8.4], [9.88, 10.29, 8.25], [4.6, 2.68, 0.65], [6.36, 7.22, 2.1], [1.32, 10.17, 7.15], [2.78, 1.38, 9.72], [6.64, 8.49, 0.01], [0.64, 2.17, 4.64], [1.92, 1.72, 6.71], [8.82, 10.37, 0.99], [2.42, 0.1, 4.54], [9.53, 3.05, 2.83], [8.76, 1.32, 9.75], [2.02, 7.35, 1.15], [1.81, 5.27, 5.07], [3.69, 8.98, 8.63], [1.46, 7.56, 6.43], [7.31, 2.13, 4.57], [3.72, 3.52, 9.0], [7.78, 6.32, 9.39], [4.06, 6.28, 6.36], [7.29, 1.42, 7.22], [7.41, 5.76, 6.92], [1.21, 10.03, 2.16], [1.06, 9.95, 10.14], [0.02, 1.26, 0.6], [0.6, 7.82, 9.0], [10.7, 9.35, 5.2], [3.72, 9.08, 3.01], [2.59, 6.21, 8.89], [8.54, 3.92, 8.46], [5.48, 6.16, 8.46], [8.86, 6.56, 0.98], [9.39, 8.54, 10.4], [7.23, 10.18, 5.02], [2.44, 3.75, 3.31], [7.48, 4.78, 2.33], [7.17, 1.63, 1.8], [1.33, 7.52, 3.62], [9.01, 0.72, 3.36], [5.87, 3.72, 7.16], [5.18, 3.91, 2.64], [9.66, 6.59, 4.96], [7.03, 9.48, 2.48], [2.86, 4.63, 1.04], [5.81, 8.43, 6.87], [9.1, 8.37, 6.98], [0.06, 5.34, 2.59], [3.9, 2.99, 5.45], [4.73, 0.5, 6.88], [9.67, 0.93, 5.88], [3.4, 9.68, 0.47], [5.41, 0.53, 9.48], [5.1, 0.92, 4.34], [2.99, 1.47, 2.24], [9.35, 3.78, 5.58]], "Ta": [[9.36, 4.81, 1.64], [9.98, 10.39, 10.09], [2.02, 2.55, 8.37], [2.13, 3.33, 5.19], [6.75, 4.53, 8.56], [2.38, 6.03, 6.87], [9.13, 1.52, 1.68], [8.26, 8.45, 1.4], [0.89, 0.33, 5.51], [0.17, 8.67, 7.31], [5.78, 5.79, 3.17], [5.21, 9.84, 7.95], [6.76, 0.43, 3.47], [9.16, 5.45, 6.31]]}}, "density": {"method": "The volume that VASP's r²SCAN+rVV10 gave after the learned potential's quench.", "known_error": "It was 4% from the measured density (root mean square) in 45 oxide glasses and dense films.", "g_per_cm3": 7.35}, "thermal_conductivity": {"method": "Calculated by the harmonic theory of Allen and Feldman, in r²SCAN+rVV10 without spin, by our plane-wave PAW DFT code. That relaxed the cell's atoms again at its volume, to 0.003 eV/Å, and found its force constants by perturbation theory, at 500 eV and Γ. They were interpolated to 4×4×4 wavevectors, with the long-ranged forces of the Born charges. A mode's diffusivity sums its couplings to the others by the heat flux, and we gave that sum's delta function a Gaussian's standard deviation of 1.2 meV, which is four spacings of the lower half of the modes. The modes have Bose–Einstein statistics, and the structure is frozen at every temperature. Anharmonicity, the long free paths of sound waves, any electrons' heat and a film's interfaces are left out.", "known_error": "It usually reads low, and it failed its check on films. For about 55 bulk oxide glasses at room temperature, it gave a median 0.8 of the measured value, and 0.65 to 1.1 for eight in ten. About a quarter of those were measured as diffusivities, which we multiplied by our own heat capacities. For 19 oxide and nitride films the median was 0.8 too, but that range was 0.5 to 1.6, and it predicted the changes between one laboratory's films no better than assuming none. In–Zn and In–Ga–Zn oxides read 0.45 to 0.75, and no oxide of Hf or Zr could be checked. Other temperatures are nearly unchecked, and the cold values can be much lower still, as Si₃N₄'s was at 100 K.", "at_300_k_w_per_m_k": 0.762, "along_x_y_and_z_at_300_k_w_per_m_k": [0.736, 0.797, 0.754], "by_temperature_w_per_m_k": {"100 K": 0.366, "150 K": 0.509, "200 K": 0.618, "250 K": 0.701, "300 K": 0.762, "400 K": 0.843, "500 K": 0.889, "600 K": 0.918}}, "dielectric_response": {"method": "Perturbation theory in r²SCAN+rVV10 by our DFT code, on a shifted 2×2×2 mesh, with the ions' part from the harmonic modes at Γ. One soft mode can dominate that part in a cell.", "known_error": "These weren't themselves checked against measurements. In 356 oxide cells both constants were a median 2% above those of a method in VASP, whose static constant erred by about 25% against measured oxides. That one was 1.6 to 1.8 times too high for five of nine films with much La or Zr, and only 0.4 to 0.6 of the four highest measured constants, those of Nb₂O₅, SrTa₂O₆, LaLuO₃ and a bismuth borate.", "electronic_dielectric_constant": 3.98, "static_dielectric_constant": 14.5, "mean_born_charges_e": {"Al": 3.2, "Hf": 5.08, "O": -2.26, "Ta": 5.44}}, "run_times": ["r²SCAN+rVV10 relaxation, perturbation theory with a field and Allen–Feldman sums in our DFT code (101 atoms): 563 s on 16 vCPUs (AMD EPYC)."]}